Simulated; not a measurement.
{"formula": "C5H5BO4", "space_group": "P2_1/c", "property": "refractive index and optical absorption", "method": {"name": "r²SCAN+rVV10 by independent particles, moved to HSE06's gap, without excitons, local fields, phonons or spin–orbit coupling", "program": "dft", "known_error": "In our tests on three crystals of molecules or rare-gas atoms the refractive index was 6 to 9% too high, partly because their relaxed cells are denser than the measured ones."}, "notes": ["Local fields, which are strong in a molecule or a molecular ion, would lower the index most along its bonds, and can halve the birefringence, though they hardly changed a carbonate's.", "The onsets rest on HSE06's gap, which is too narrow in such crystals, and leave out excitons, which lower a real edge and so take back much of that error, or reverse it. In our two tests, that gap lay 0.3 and 0.4 eV above the measured edge of absorption.", "The remaining notes are on the crystal's structure and ground state.", "In a crystal of molecules, the gap in r²SCAN+rVV10 was typically 35 to 45% narrower than by G₀W₀ in our tests."], "values": {"refractive_index_at_long_wavelengths": 1.75, "electronic_permittivity": 3.05, "refractive_index_at_589_nm": 1.8, "refractive_index_at_589_nm_by_polarisation": {"at 26° from a": 1.51, "along b": 1.91, "at 32° from c": 1.95}, "birefringence_at_long_wavelengths": 0.397, "birefringence_at_589_nm": 0.444, "abbe_number": 17, "onset_of_direct_absorption_at_1_per_μm_eV": 3.51, "onset_above_band_gap_eV": 0.01, "onset_of_direct_absorption_at_10_per_μm_eV": 3.68, "direct_absorption_at_589_nm_per_μm": 0, "efficiency_of_an_ideal_solar_cell_0.5_μm_thick_by_direct_absorption_percent": 1.2}, "structure": {"cell": {"a": 3.566, "b": 14.152, "c": 11.149, "beta": 96.02}, "sites": [["C", "4e", 0.0606, 0.1321, 0.1908], ["C", "4e", 0.0854, 0.7427, 0.9236], ["C", "4e", 0.129, 0.5976, 0.411], ["C", "4e", 0.2228, 0.6778, 0.4861], ["C", "4e", 0.4133, 0.6786, 0.6066], ["H", "4e", 0.1898, 0.1006, 0.2729], ["H", "4e", 0.2272, 0.5391, 0.0782], ["H", "4e", 0.2004, 0.5247, 0.4295], ["H", "4e", 0.2359, 0.0959, 0.7028], ["H", "4e", 0.4558, 0.7483, 0.6491], ["B", "4e", 0.0816, 0.6347, 0.9522], ["O", "4e", 0.0873, 0.2284, 0.1847], ["O", "4e", 0.1048, 0.0721, 0.6258], ["O", "4e", 0.2686, 0.6057, 0.0579], ["O", "4e", 0.4784, 0.1064, 0.839]], "relaxed_in": "r²SCAN+rVV10", "starting_structure": "a measured one from the Crystallography Open Database"}, "ground_state": {"method": "r²SCAN+rVV10", "program": "dft", "energy_above_hull_meV_per_atom": 308, "magnetic_order": "none"}, "notes_on_the_results": {"notes": ["Every transition is moved up by 0.82 eV, which makes the least direct gap 3.51 eV, as in HSE06. That is also its band gap, to within 0.02 eV.", "The transition across r²SCAN+rVV10's least direct gap, at Γ, is weak: its Kane energy 2|p|²/m is 0.29 eV, as a mean over polarisations. That is summed over the 2 transitions within about 0.03 eV of the lowest. The first transition at that point whose mean Kane energy is 1 eV or more lies 1.66 eV higher.", "Some polarisation reaches 1 per μm at 3.51 eV, and at 4.02 eV all of them do, a spread of 0.51 eV. The first polarisation lies along b and the last at 41° from c, 90° apart.", "Up to 11 eV, the mean ε₂, smoothed by 0.1 eV, has 7 peaks, of which the lowest in energy and the most prominent are 1.1 at 3.8 eV, 2.1 at 4.5 eV, 3.8 at 5.4 eV and 1.4 at 8.1 eV.", "The remaining notes are on the crystal's structure and ground state.", "Its volume ends 5% smaller than in the measured structure from which it began. The calculation leaves out thermal and zero-point expansion."]}, "run_times": {"this_property": ["HSE06 single point with band energies (60 atoms, 24 k-points, bands at 4 k-points): 36 s on 32 vCPUs (Intel Xeon).", "r²SCAN+rVV10 single point with independent-particle optics (60 atoms, 28 k-points, 14-point k-mesh for the optics, 244 bands, k·p interpolation between the k-points): 70 s on 16 vCPUs (Intel Xeon).", "r²SCAN+rVV10 single point with independent-particle optics (60 atoms, 28 k-points, 1 k-point for the optics, 83 empty bands): 16 s on 16 vCPUs (AMD EPYC).", "Together these used 42 vCPU-minutes."]}}